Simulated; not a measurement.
{"material": "amorphous SiO₂/largely crystalline HfO₂ with an oxide layer of 50% Dy and 50% Ti", "family": "dipole layers between amorphous silica and largely crystalline hafnia", "design": {"dopant": "Dy", "codopant": "Ti", "share": 50}, "added_cations_1e14_per_cm2": {"Dy": 3.63, "Ti": 3.63}, "method": "Learned potentials made this structure. NEP89 quenched the two films, and PET-MAD relaxed them, and then, with every mass set to 25 u, melted the middle of the stack at 5000 K, held it at 3200 K for 4.5 ps, cooled it to 1400 K in 9 ps and then to 100 K, and relaxed it. r²SCAN in our DFT code at 500 eV (PAW, Γ point, dipole correction) then relaxed it for up to 12 steps, towards 0.12 eV/Å. Atoms tagged 0 stayed where the potentials put them, and those tagged 2 moved as one body. The undoped stacks' and crystalline oxides' values were calculated beforehand in our DFT code, with the same PAW files. A threshold shift is the vacuum step of a blank, which is the same stack with a layer of HfO₂, less this stack's. The learned potential is poor for open 4f shells, so it melted Y in place of Dy, and only the DFT relaxation tells the two apart. There Dy is trivalent, with its 4f electrons held in the core, so their levels are left out of the gap.", "check_against_measurements": "This method missed its check: for six elements, differences between mean shifts were 0.32 V off, where 0.25 was allowed and predicting no change gives 0.44. That supports a large change's direction, and not its size. The other quantities are unchecked. Measured with Dy alone, in other stacks: about −0.25 V from a 1 nm cap, of which an unknown share reached the interface (Van Elshocht et al., Journal of Vacuum Science and Technology B 27, 209, 2009). Measured with Ti alone, in other stacks: about +0.25 V for 1 nm of its oxide (Maeng et al., Applied Physics Letters 96, 082905, 2010).", "limits": "There is no silicon channel, gate metal or fixed charge, and the layer was put at the interface by hand. The potentials have no explicit long-range electrostatics. PET-MAD's energies favour large dipoles more than r²SCAN's do, so it probably exaggerates differences between layers. The slab's free faces can set its gap. The melt's height is fixed by an assumed volume for each oxide, which the added thickness mostly repeats.", "note": "This is one small glass. Its step scatters from glass to glass by 0.6 to 1.2 V, depending on the layer, so only the mean of many is a prediction. A state's shares are as our DFT code divides it among the atoms, and another division would give other shares.", "caution": "Some of these results are doubtful; see the notes after them.", "zero_of_the_shifts": "The blank only adds HfO₂ to HfO₂, which should shift nothing, yet its vacuum step lies 0.26 ± 0.05 V from that of the stack with no layer, for an unknown cause. So the zero of these shifts is unsure by about that much, and those from the blank were mostly more negative than the measured ones. This layer's mean shift is negative from the blank and positive from the stack with no layer, so the calculation doesn't show which way it moves a threshold.", "threshold_shift_of_all_cells_V": {"mean": -0.219, "standard_error": 0.068, "cells": 127, "mean_from_the_stack_with_no_layer": 0.053}, "r2SCAN": {"vacuum_step_hafnia_less_silica_eV": 0.085, "slab_gap_eV": 3.005, "highest_filled_state_shares": {"O": 0.95, "Si": 0.0, "Hf": 0.04, "Dy": 0.0, "Ti": 0.0}, "lowest_empty_state_shares": {"O": 0.18, "Si": 0.02, "Hf": 0.0, "Dy": 0.0, "Ti": 0.79}, "threshold_shift_V": -1.876, "largest_force_left_eV_per_angstrom": 0.145, "dopants": {"Dy": {"effective_coordination_number": 5.36, "oxygen_bond_angstrom": 2.267, "share_of_its_oxygens_on_Si": 0.48, "share_of_its_oxygens_on_Hf": 0.61}, "Ti": {"effective_coordination_number": 4.56, "oxygen_bond_angstrom": 1.896, "share_of_its_oxygens_on_Si": 0.21, "share_of_its_oxygens_on_Hf": 0.74}}, "Si_O_Si_bridges": 41, "oxygens_on_one_Si": 13, "O_O_bonds": 0}, "structure_from_the_learned_potentials": {"cell_angstrom": [10.5, 10.5, 29.0], "elements": "O O Si O Si O Si O O O O Si O Si O O Si O O O O O O Si O O O O Si O O O Si Si Si O O Si O O Si O Si O O Si Si O O Si O Si Si O Si Si O O O O O O O O O O O Si O O Si Si Hf O O Hf O Hf Hf O O O O O O Hf O Hf O O O O O Hf Hf O Hf Hf O O Hf Hf O O Hf Hf Hf O O Hf O Hf O O O O O O Hf Hf O O O Hf O Hf O O O O O O O O O O O O Hf O O O Hf Hf O Dy O Ti O O Ti Ti O O O O O O O O Dy O Dy Ti O Dy", "tags": "1110001100010010101011111100111101111010010011000101000010111001101101012222221122122222112122221221112112112121112222121212112111211111211211211111111111111111111111", "positions_angstrom": [[7.239, 2.456, 10.383], [3.608, 5.325, 10.213], [0.685, 7.502, 11.366], [10.055, 2.446, 9.034], [4.059, 4.326, 6.084], [10.076, 6.903, 7.876], [4.736, 9.745, 13.691], [9.012, 4.298, 13.161], [9.13, 8.247, 5.997], [6.52, 6.773, 7.839], [8.006, 0.011, 5.929], [5.266, 9.709, 10.746], [5.602, 4.932, 6.018], [1.937, 6.441, 5.776], [1.319, 7.489, 9.838], [5.473, 0.71, 6.667], [9.302, 5.148, 11.762], [7.048, 4.171, 8.071], [2.358, 3.114, 14.944], [9.766, 10.467, 7.782], [8.998, 0.523, 10.295], [5.468, 8.367, 9.842], [1.528, 8.276, 12.531], [3.35, 1.473, 9.519], [6.072, 4.651, 10.528], [1.034, 0.778, 13.229], [3.003, 5.303, 5.238], [2.064, 6.485, 7.401], [7.779, 1.129, 11.221], [4.04, 3.507, 12.213], [4.017, 3.042, 9.634], [8.198, 6.325, 11.956], [3.913, 1.186, 6.511], [8.357, 7.852, 11.516], [7.34, 3.941, 9.746], [5.48, 0.591, 14.04], [4.621, 9.299, 12.14], [9.46, 9.825, 6.292], [8.756, 4.536, 10.313], [7.665, 1.368, 8.124], [1.809, 9.397, 6.034], [7.956, 7.833, 9.944], [6.841, 5.403, 7.016], [6.835, 9.361, 8.043], [7.711, 8.65, 12.797], [0.732, 2.873, 10.042], [6.793, 7.977, 8.898], [0.389, 10.054, 5.508], [3.007, 0.001, 5.801], [4.593, 4.19, 10.919], [3.948, 2.685, 5.792], [3.028, 4.397, 9.033], [1.074, 7.456, 8.237], [0.328, 6.162, 5.471], [9.141, 1.09, 8.798], [9.542, 6.713, 6.349], [9.853, 8.411, 11.365], [3.537, 4.511, 7.565], [4.222, 0.307, 10.107], [6.62, 0.015, 10.998], [0.456, 3.316, 11.547], [3.166, 1.264, 7.956], [1.465, 8.93, 7.596], [1.493, 4.028, 9.158], [1.929, 1.694, 10.283], [2.218, 7.992, 5.272], [8.248, 1.403, 12.704], [7.857, 4.5, 14.32], [8.254, 5.712, 6.236], [9.601, 7.227, 14.133], [6.946, 0.243, 7.173], [8.616, 8.508, 14.169], [9.775, 8.779, 23.324], [2.771, 2.282, 21.756], [8.02, 4.686, 23.751], [8.023, 0.872, 22.236], [9.769, 2.284, 21.753], [4.522, 0.872, 22.239], [6.136, 2.013, 19.506], [7.936, 1.188, 20.063], [2.771, 7.529, 21.739], [1.023, 9.924, 23.756], [4.752, 4.394, 16.464], [8.026, 9.928, 23.757], [9.773, 5.002, 21.937], [6.273, 8.78, 23.328], [6.271, 10.256, 21.947], [1.024, 6.117, 22.219], [9.708, 9.725, 14.264], [7.803, 3.083, 15.17], [4.519, 9.927, 23.762], [7.881, 0.542, 15.943], [9.778, 7.53, 21.737], [2.773, 3.535, 23.337], [6.272, 3.538, 23.332], [8.02, 2.242, 23.708], [2.439, 2.463, 19.564], [9.771, 3.536, 23.335], [9.774, 10.256, 21.941], [4.56, 8.566, 19.566], [4.17, 10.147, 18.382], [9.972, 6.692, 16.019], [4.524, 2.24, 23.713], [8.593, 3.709, 19.4], [6.339, 7.306, 19.606], [1.023, 0.871, 22.235], [9.752, 1.942, 19.415], [2.081, 8.741, 18.643], [1.023, 7.481, 23.695], [9.875, 5.267, 19.692], [1.023, 4.68, 23.753], [2.706, 4.806, 16.176], [2.383, 3.244, 17.559], [1.104, 6.284, 20.093], [6.273, 5.003, 21.931], [8.025, 7.487, 23.69], [6.268, 2.282, 21.752], [2.774, 5.0, 21.939], [2.884, 7.193, 19.57], [8.023, 6.12, 22.217], [4.638, 6.088, 20.069], [4.524, 4.684, 23.753], [8.07, 6.278, 20.132], [2.772, 8.778, 23.327], [9.747, 0.098, 18.267], [8.354, 3.935, 17.312], [1.018, 2.237, 23.71], [4.1, 8.735, 16.906], [7.118, 8.729, 18.556], [6.197, 6.092, 17.904], [6.275, 7.533, 21.738], [3.631, 6.429, 15.279], [8.335, 5.398, 15.658], [6.555, 3.166, 17.844], [1.443, 8.546, 15.62], [0.718, 3.585, 19.653], [4.526, 7.486, 23.69], [9.564, 5.595, 17.784], [8.223, 9.604, 17.27], [2.773, 10.254, 21.943], [0.973, 5.567, 15.731], [4.448, 3.406, 19.409], [4.523, 6.119, 22.218], [0.886, 9.748, 17.434], [0.967, 0.658, 15.904], [6.019, 1.69, 15.884], [0.996, 1.121, 20.17], [4.833, 4.825, 18.248], [7.748, 8.288, 15.556], [3.975, 1.048, 16.305], [1.199, 9.6, 13.843], [2.391, 1.777, 16.375], [6.454, 5.152, 13.978], [5.94, 0.601, 18.009], [5.106, 8.382, 14.515], [0.244, 5.939, 11.657], [4.4, 0.96, 20.056], [2.372, 0.781, 18.162], [9.877, 8.368, 17.168], [9.65, 2.541, 17.363], [9.338, 1.392, 14.541], [3.115, 9.772, 14.173], [5.933, 6.532, 15.543], [3.327, 8.223, 15.429], [3.17, 5.797, 18.019], [2.121, 2.615, 12.83]]}, "structure_after_r2SCAN": {"cell_angstrom": [10.5, 10.5, 29.0], "elements": "O O Si O Si O Si O O O O Si O Si O O Si O O O O O O Si O O O O Si O O O Si Si Si O O Si O O Si O Si O O Si Si O O Si O Si Si O Si Si O O O O O O O O O O O Si O O Si Si Hf O O Hf O Hf Hf O O O O O O Hf O Hf O O O O O Hf Hf O Hf Hf O O Hf Hf O O Hf Hf Hf O O Hf O Hf O O O O O O Hf Hf O O O Hf O Hf O O O O O O O O O O O O Hf O O O Hf Hf O Dy O Ti O O Ti Ti O O O O O O O O Dy O Dy Ti O Dy", "tags": "1110001100010010101011111100111101111010010011000101000010111001101101012222221122122222112122221221112112112121112222121212112111211111211211211111111111111111111111", "positions_angstrom": [[7.2, 2.385, 10.403], [3.608, 5.278, 10.25], [0.714, 7.333, 11.348], [10.055, 2.446, 9.034], [4.059, 4.326, 6.084], [10.076, 6.903, 7.876], [4.573, 9.392, 13.575], [8.899, 4.182, 13.008], [9.13, 8.247, 5.997], [6.52, 6.773, 7.839], [8.006, 0.011, 5.929], [5.249, 9.672, 10.732], [5.602, 4.932, 6.018], [1.937, 6.441, 5.776], [1.354, 7.42, 9.824], [5.473, 0.71, 6.667], [9.226, 5.077, 11.676], [7.048, 4.171, 8.071], [2.417, 2.466, 14.78], [9.766, 10.467, 7.782], [8.973, 0.486, 10.275], [5.488, 8.322, 9.847], [1.581, 7.932, 12.569], [3.404, 1.463, 9.498], [6.062, 4.592, 10.531], [1.091, 0.408, 13.03], [3.003, 5.303, 5.238], [2.064, 6.485, 7.401], [7.772, 1.059, 11.253], [4.032, 3.356, 12.182], [4.046, 3.025, 9.604], [8.148, 6.274, 11.787], [3.913, 1.186, 6.511], [8.398, 7.81, 11.43], [7.307, 3.864, 9.735], [5.377, 0.196, 13.944], [4.355, 9.259, 11.978], [9.46, 9.825, 6.292], [8.743, 4.442, 10.229], [7.665, 1.368, 8.124], [1.809, 9.397, 6.034], [8.031, 7.9, 9.858], [6.841, 5.403, 7.016], [6.835, 9.361, 8.043], [7.718, 8.561, 12.7], [0.76, 2.819, 10.028], [6.793, 7.977, 8.898], [0.389, 10.054, 5.508], [3.007, 0.001, 5.801], [4.592, 4.135, 10.951], [3.948, 2.685, 5.792], [3.049, 4.374, 9.042], [1.074, 7.456, 8.237], [0.328, 6.162, 5.471], [9.141, 1.09, 8.798], [9.542, 6.713, 6.349], [9.924, 8.306, 11.365], [3.537, 4.511, 7.565], [4.342, 0.328, 10.006], [6.608, -0.067, 11.069], [0.5, 3.163, 11.55], [3.166, 1.264, 7.956], [1.465, 8.93, 7.596], [1.522, 3.977, 9.155], [1.966, 1.621, 10.236], [2.218, 7.992, 5.272], [8.276, 1.304, 12.721], [7.76, 4.294, 14.182], [8.254, 5.712, 6.236], [9.475, 6.98, 14.057], [6.946, 0.243, 7.173], [8.552, 8.307, 14.096], [9.803, 8.049, 23.045], [2.799, 1.552, 21.476], [8.048, 3.956, 23.472], [8.051, 0.142, 21.957], [9.797, 1.554, 21.473], [4.55, 0.142, 21.96], [6.154, 1.314, 19.271], [7.975, 0.532, 19.793], [2.799, 6.799, 21.46], [1.051, 9.194, 23.477], [4.67, 3.46, 16.242], [8.054, 9.198, 23.478], [9.801, 4.272, 21.657], [6.301, 8.05, 23.049], [6.299, 9.526, 21.668], [1.052, 5.387, 21.94], [9.685, 9.473, 14.23], [7.662, 2.857, 14.994], [4.547, 9.197, 23.482], [7.816, 0.258, 15.795], [9.806, 6.8, 21.457], [2.801, 2.805, 23.058], [6.3, 2.808, 23.053], [8.049, 1.512, 23.429], [2.447, 1.784, 19.318], [9.799, 2.806, 23.055], [9.802, 9.526, 21.661], [4.598, 7.854, 19.253], [4.203, 9.461, 18.089], [10.118, 6.259, 15.805], [4.552, 1.51, 23.433], [8.693, 3.103, 19.073], [6.359, 6.585, 19.327], [1.051, 0.141, 21.955], [9.782, 1.36, 19.22], [2.139, 8.057, 18.319], [1.051, 6.751, 23.416], [9.929, 4.678, 19.426], [1.051, 3.95, 23.473], [2.709, 4.204, 15.955], [2.31, 2.575, 17.337], [1.176, 5.609, 19.815], [6.301, 4.273, 21.652], [8.054, 6.757, 23.411], [6.296, 1.552, 21.473], [2.802, 4.27, 21.659], [2.944, 6.502, 19.285], [8.051, 5.39, 21.938], [4.665, 5.37, 19.798], [4.552, 3.954, 23.474], [8.081, 5.569, 19.851], [2.8, 8.048, 23.048], [9.731, -0.303, 17.958], [8.338, 3.528, 17.046], [1.046, 1.507, 23.43], [4.271, 8.011, 16.578], [7.137, 7.95, 18.226], [6.206, 5.373, 17.602], [6.303, 6.803, 21.459], [3.703, 5.816, 15.088], [8.329, 5.133, 15.517], [6.573, 2.602, 17.722], [1.406, 7.879, 15.548], [0.756, 2.927, 19.435], [4.554, 6.756, 23.411], [9.719, 5.077, 17.529], [8.05, 9.278, 17.148], [2.801, 9.524, 21.664], [1.016, 4.993, 15.349], [4.434, 2.676, 19.17], [4.551, 5.389, 21.938], [0.84, 9.138, 17.253], [1.018, 0.02, 15.683], [5.95, 1.37, 15.685], [0.998, 0.43, 19.897], [4.9, 4.035, 17.959], [7.538, 8.136, 15.369], [4.088, 0.423, 16.311], [1.137, 9.34, 13.809], [2.467, 1.131, 16.191], [6.387, 5.011, 13.872], [6.111, -0.13, 17.788], [4.946, 7.899, 14.108], [0.196, 5.788, 11.545], [4.441, 0.222, 19.759], [2.366, 0.091, 17.932], [9.729, 7.927, 16.942], [9.647, 2.171, 16.787], [9.346, 1.161, 14.649], [3.036, 9.39, 14.234], [6.016, 6.412, 15.479], [3.271, 7.58, 15.178], [3.217, 5.1, 17.744], [2.144, 2.273, 12.672]]}, "notes_on_the_results": {"known_limit": "Where our DFT code holds a lanthanide's 4f shell in the core, it uses pslibrary's PAW files with an added f projector. That projector was set by agreement with VASP, so a repeat in VASP isn't wholly independent. "}, "run_times": ["melt and quench of 2 cells with the learned potential PET-MAD, 64 runs (166 atoms): 2,446 to 5,198 s each on 4 vCPUs (AMD EPYC, Intel Xeon).", "r²SCAN relaxation in our DFT code, 127 runs (166 atoms): 114 to 1,018 s each on 16 vCPUs (AMD EPYC, Intel Xeon).", "HSE06 single point in our DFT code, 4 runs (166 atoms): 541 to 1,932 s each on 16 vCPUs (AMD EPYC, Intel Xeon)."]}